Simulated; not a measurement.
{"formula": "Rb3PaGe2O8", "space_group": "P-3m1", "property": "spin–orbit splittings at the band edges", "method": {"name": "r²SCAN with spin–orbit coupling", "program": "dft", "known_error": "In our tests on 11 semiconductors with no atom heavier than tellurium, r²SCAN's split-off energies were typically 5% under the measured ones (in Carrier and Wei, arXiv:cond-mat/0403409), while its gaps are usually too narrow, and its spin splittings have had only one test against measurement (Sakano et al., arXiv:1205.3005)."}, "notes": ["The bands, and so the gap, were made self-consistent with spin–orbit coupling, with no atom moved.", "The crystal has an inversion, which with time reversal keeps every level twofold, so no band's spins are split.", "The remaining notes are on the crystal's structure and ground state.", "Few compounds of Pa have been made, so a missing competing phase is likelier than usual.", "Where empty 5f levels set the gap, that in r²SCAN can be far narrower than a hybrid functional's, and we haven't tested it against measurement.", "With spin–orbit coupling a gap in r²SCAN is usually too narrow, so it needn't be nearer the real one than the gap without."], "values": {"r²SCAN_gap_without_the_coupling_eV": 2.94, "r²SCAN_gap_with_the_coupling_eV": 2.83, "valence_top_at": "Γ", "conduction_bottom_at": "A", "valence_spin_splitting_meV": 0, "valence_spin_splitting_coefficient_α_eV_Å": 0, "conduction_spin_splitting_meV": 0, "conduction_spin_splitting_coefficient_α_eV_Å": 0}, "structure": {"cell": {"a": 5.901, "c": 8.371}, "sites": [["Rb", "1a", 0, 0, 0], ["Rb", "2d", "1/3", "2/3", 0.2473], ["Pa", "1b", 0, 0, 0.5], ["Ge", "2d", "1/3", "2/3", 0.7322], ["O", "2d", "1/3", "2/3", 0.9337], ["O", "6i", 0.1723, 0.8277, 0.6508]], "relaxed_in": "r²SCAN", "starting_structure": "a calculated one from the Alexandria database"}, "ground_state": {"method": "r²SCAN", "program": "dft", "energy_above_hull_meV_per_atom": 24, "magnetic_order": "none"}, "notes_on_the_results": {"notes": ["Without the coupling, neither edge is a threefold level that lies clear of the other bands, so no split-off energy is given."]}, "run_times": {"this_property": ["r²SCAN+SOC single point with band energies (14 atoms, 36 k-points, with a search for the band edges over many further k-points): 15 s on 16 vCPUs (Intel Xeon)."]}}